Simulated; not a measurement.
{"formula": "C11H12O2S2", "space_group": "P2_1", "property": "effective masses", "method": {"name": "r²SCAN+rVV10 without spin–orbit coupling or phonons, as the bare bands' conductivity masses, averaged over each edge's carriers at 300 K", "program": "The DFT code and BoltzTraP2 26.3.1"}, "notes": ["A carrier's mass is the harmonic mean over directions.", "The distance to the next band is the least at one k-point, among the states within 0.1 eV of the edge.", "Values are capped at 50 mₑ. A heavier mass is only rough, and the interpolation's noise can make it far too light.", "Coordinates of k are in the reciprocal axes of the conventional cell.", "The remaining notes are on the crystal's structure and ground state.", "In a crystal of molecules, the gap in r²SCAN+rVV10 was typically 35 to 45% narrower than by G₀W₀ in our tests."], "caution": "Some of these results are doubtful; see the notes after them.", "values": {"electron_mass_mₑ": 3.6, "electron_masses_by_direction_mₑ": {"at 2° from the normal to the bc plane": 2.2, "along b": 3.1, "at 2° from c": 15}, "electron_density_of_states_mass_mₑ": 4.5, "effective_density_of_conduction_states_at_300_K_per_cm3": 2.4e+20, "conduction_bottom_at": "Γ", "distance_to_the_next_conduction_band_eV": 0.25, "hole_mass_mₑ": 6.9, "hole_masses_by_direction_mₑ": {"along b": 2.5, "along a": 32, "normal to the ab plane": "over 50"}, "hole_density_of_states_mass_mₑ": 13, "effective_density_of_valence_states_at_300_K_per_cm3": 1.1e+21, "valence_top_at": "zone-boundary point k = (0, 0.5, 0)", "distance_to_the_next_valence_band_eV": 0.0}, "structure": {"cell": {"a": 8.273, "b": 6.701, "c": 9.755, "beta": 101.13}, "sites": [["C", "2a", 0.0033, 0, 0.2587], ["C", "2a", 0.0793, 0.3358, 0.3737], ["C", "2a", 0.1086, 0.132, 0.3549], ["C", "2a", 0.1459, 0.5215, 0.8226], ["C", "2a", 0.1869, 0.4448, 0.4724], ["C", "2a", 0.2365, 0.4068, 0.0883], ["C", "2a", 0.2498, 0.0452, 0.4357], ["C", "2a", 0.2803, 0.7718, 0.0257], ["C", "2a", 0.3251, 0.3557, 0.554], ["C", "2a", 0.3564, 0.155, 0.5345], ["C", "2a", 0.3417, 0.5938, 0.1172], ["H", "2a", 0.0254, 0.9102, 0.6897], ["H", "2a", 0.0534, 0.8501, 0.2531], ["H", "2a", 0.1078, 0.4362, 0.0926], ["H", "2a", 0.1611, 0.6012, 0.4875], ["H", "2a", 0.1532, 0.8113, 0.0294], ["H", "2a", 0.275, 0.8886, 0.4206], ["H", "2a", 0.2865, 0.2874, 0.16], ["H", "2a", 0.3594, 0.902, 0.0545], ["H", "2a", 0.3419, 0.6378, 0.2255], ["H", "2a", 0.4064, 0.4427, 0.6324], ["H", "2a", 0.4632, 0.0824, 0.5961], ["H", "2a", 0.4697, 0.5618, 0.1116], ["O", "2a", 0.0998, 0.1485, 0.8939], ["O", "2a", 0.4506, 0.6417, 0.838], ["S", "2a", 0.2339, 0.3023, 0.9161], ["S", "2a", 0.2841, 0.7287, 0.8421]], "relaxed_in": "r²SCAN+rVV10", "starting_structure": "a measured one from the Crystallography Open Database"}, "ground_state": {"method": "r²SCAN+rVV10", "program": "dft", "energy_above_hull_meV_per_atom": 233, "magnetic_order": "none"}, "notes_on_the_results": {"notes": ["Holes, whose edge lies at the zone-boundary point k = (0, 0.5, 0): 2.47 mₑ along b, 32.5 along a and over 790 normal to the ab plane, with a harmonic mean of 6.87. Their density-of-states mass, with all bands and valleys, is 12.7 mₑ. Two bands meet at the edge, to within 5 meV.", "HSE06 puts the valence top at Γ, so the holes' masses may differ from these.", "The remaining notes are on the crystal's structure and ground state.", "Its volume ends 7% smaller than in the measured structure from which it began. The calculation leaves out thermal and zero-point expansion."], "on_the_method": {"known_error": "We have no test on crystals of molecules or on bands as narrow as its electrons' and holes', whose masses depend strongly on the functional, and whose real carriers often hop as small polarons."}}, "run_times": {"this_property": ["r²SCAN+rVV10 single point with band energies, 6 runs (54 atoms, 18 k-points): from 10 s (bands at 2 k-points) to 82 s (bands at 320 k-points) on 16 vCPUs (AMD EPYC), summing to 4.8 min.", "BoltzTraP2, band interpolation and Boltzmann transport (54 atoms, 6 bands, 487 irreducible k-points): 5 s on 4 vCPUs (Intel Xeon).", "Together these used 77 vCPU-minutes."]}}